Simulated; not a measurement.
{"formula": "Gd3ScO6", "space_group": "Cmc2_1", "property": "magnetic ground state among collinear orders", "method": {"name": "r²SCAN", "program": "dft", "known_error": "On compounds whose moments are Gd's in our tests, it told rightly whether a magnet has a net moment or is an antiferromagnet in 74 of 88, and gave a net moment to 14 of the 68 antiferromagnets. Its competing phases and elements may have used one too. Put on one zero, their energies agreed within 0.13 meV per atom in nine of ten, but about one magnetic run in fifty ended in another state."}, "notes": ["The moments are spins alone, and a site's is that within a sphere whose radius is about 0.4 of its atom's shortest bond.", "A label such as Gd1 counts that element's sites, in the structure's order.", "The gap in r²SCAN is typically 20 to 30% too narrow, by our tests."], "caution": "Some of these results are doubtful; see the notes after them.", "structure": {"cell": {"a": 9.063, "b": 11.091, "c": 5.597}, "sites": [["Gd", "4a", 0, 0.1033, 0], ["Gd", "8b", 0.1993, 0.3877, 0.0514], ["Sc", "4a", 0, 0.3392, 0.5671], ["O", "4a", 0, 0.2777, 0.2264], ["O", "4a", 0, 0.4827, 0.8234], ["O", "8b", 0.1548, 0.25, 0.7412], ["O", "8b", 0.1599, 0.0135, 0.2743]], "relaxed_in": "r²SCAN", "starting_structure": "a calculated one from the Open Quantum Materials Database"}, "values": {"magnetic_order": "antiferromagnetic", "kind_of_order_is_decided_in_this_method": false, "net_moment_μB_per_formula_unit": 0.0, "site_moments_μB": {"Gd1": [6.86, -6.86], "Gd2": [6.84, -6.84]}, "list_of_orders": [{"order": "the ground state's order (spins opposed in none of the Gd2–Gd2 pairs at 3.61 Å, all of the Gd1–Gd1 pairs at 3.62 Å, all of the Gd1–Gd2 pairs at 3.64 Å, all of the Gd2–Gd2 pairs at 4.24 Å and all at 5.20 Å)", "energy_meV_per_magnetic_atom": -3.6}, {"order": "spins opposed in all of the Gd2–Gd2 pairs at 3.61 Å, all of the Gd1–Gd1 pairs at 3.62 Å, half of the Gd1–Gd2 pairs at 3.64 Å, none of the Gd2–Gd2 pairs at 4.24 Å and none at 5.20 Å", "energy_meV_per_magnetic_atom": -3.6}, {"order": "spins opposed in none of the Gd2–Gd2 pairs at 3.61 Å, none of the Gd1–Gd1 pairs at 3.62 Å, all of the Gd1–Gd2 pairs at 3.64 Å, none of the Gd2–Gd2 pairs at 4.24 Å and none at 5.20 Å", "energy_meV_per_magnetic_atom": -3.5}, {"order": "parallel spins", "energy_meV_per_magnetic_atom": 0}]}, "ground_state": {"method": "r²SCAN", "program": "dft", "energy_above_hull_meV_per_atom": 58}, "notes_on_the_results": {"notes": ["By their coarse meshes of k-points, the list's energies can be several meV off.", "The crystal lies 58 meV per atom above another structure of this formula, one built by analogy with a form of Ho₃ScO₆, in space group R-3.", "The magnetic order is undecided, since the lowest states are too close to rank with confidence. One of them has a net moment of 7.0 μB per formula unit, and the values are for another. Spins are opposed in all of the Gd1–Gd1 pairs at 3.62 Å and in all of the Gd1–Gd2 pairs at 3.64 Å. The spins form alternating (010) layers, 2.4 to 3.2 Å apart. The pairs that O bridges at over 140° are Gd–O–Gd at 5.20 Å (173°), all opposed.", "This is the lowest state found from 18 collinear starts. The list's distances and energies, per Gd, are from rougher runs with fewer k-points, on the structure relaxed from parallel spins. With the full k-points, and relaxed only where that promised a gain, this state lies 3.6 meV per Gd below parallel spins. Relaxing this order promised next to no gain, so its structure is the one to which the parallel start relaxed. The gap depends on the order: in r²SCAN and on the same k-points, another state, with a net moment of 7.0 μB per formula unit, has a gap that is 0.08 eV narrower. The list leaves out further states, from −3.4 up."]}}